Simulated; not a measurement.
{"formula": "CaGa2Si2", "space_group": "P-3m1", "property": "orbital make-up of the electronic states", "method": {"name": "r²SCAN, with Löwdin's projections of the states", "program": "our DFT code", "known_error": "In our tests on 61 crystals, our DFT code and VASP agreed within 0.05 eV on a centre and 1 point on a share nine times in ten, but another choice of orbitals often changes a share by 10 to 60% of itself, and typically moves a centre by 0.1 eV, or by 0.3 for an early metal's d and 0.7 for a metal's p."}, "notes": ["Our DFT code projects the states on free atoms' orbitals, made orthogonal by Löwdin's method, and our own script averages over energy, so counts and shares are approximate.", "A shell's centre is the mean energy of the middle 80% of its filled states, over all its element's atoms, and its marks are the means around their 10% and 90% points. Its count includes its share of the bonds, so a formally empty shell has one too.", "Energies are from the Fermi level, and states are counted down to −17 eV. A shell may have gaps between its marks, so its centre is a mean and needn't be a level. Weight in a distant band can pull a mark far out, and the centre too.", "Densities of states are of both spins, and are converged to about 5%, except beside narrow peaks and in dips. Those at the Fermi level are averaged over about 0.1 eV, so beside a steep edge they take in its tail.", "The rest of the states lies in shells that aren't named, such as most elements' outer s, or in no orbital, as between the atoms. Most metals' empty p shells aren't projected on, so their neighbours' counts and shares take in part of that weight.", "The empty d shell of Ca is projected on for the shares, and not for the counts.", "The d shell of Ca is wide enough to take in part of the neighbours' states, so its weight at the Fermi level can be too high."], "structure": {"cell": {"a": 4.118, "c": 7.122}, "sites": [["Ca", "1a", 0, 0, 0], ["Ga", "2d", "1/3", "2/3", 0.358], ["Si", "2d", "1/3", "2/3", 0.7317]], "relaxed_in": "r²SCAN", "starting_structure": "a calculated one from the Alexandria database"}, "values": {"filled_shells": {"Ga 4s": {"electrons_per_atom": 1.0, "centre_eV": -7.34, "lower_mark_eV": -10.9, "upper_mark_eV": -3.5}, "Ga 4p": {"electrons_per_atom": 2.0, "centre_eV": -4.5, "lower_mark_eV": -9.4, "upper_mark_eV": -1.5}, "Si 3p": {"electrons_per_atom": 3.3, "centre_eV": -2.95, "lower_mark_eV": -6.8, "upper_mark_eV": -0.9}}, "states_at_the_fermi_level_per_eV_per_atom": 0.15, "mean_states_per_eV_per_atom_in_ranges_from_the_fermi_level": {"−1.5 to 0 eV": 0.32, "−0.3 to 0 eV": 0.13, "0 to 0.3 eV": 0.18, "0 to 1.5 eV": 0.31}, "shares_at_the_fermi_level_percent": {"Si 3p": 37, "Ga 4s": 19, "Ga 4p": 16, "Ca 3d": 15, "the rest": 12}, "states_at_the_fermi_level_per_eV_per_atom_of_its_element": {"Ca 3d": 0.11, "Ga 4s": 0.072, "Ga 4p": 0.061, "Si 3p": 0.14}}, "ground_state": {"method": "r²SCAN", "program": "our DFT code", "energy_above_hull_meV_per_atom": 97, "magnetic_order": "none"}, "notes_on_the_results": {"notes": ["Within 1.5 eV of the Fermi level the density of states, per eV and atom and averaged over about 0.1 eV, is highest (0.60) at the lower end of that range. Within 1.5 eV of the Fermi level it is lowest (0.12) at −0.25 eV."]}, "run_times": {"this_property": ["Our DFT code, r²SCAN single point with density of states, 2 runs (5 atoms, 500 k-points, 2,916-point k-mesh for the density of states): 46 s each on 4 vCPUs (Intel Xeon).", "Of these, the runs added for the analysis of the shells (methods run: r²SCAN) used 3.1 vCPU-minutes.", "Of these, the runs added for the analysis of the Fermi level (methods run: r²SCAN) used 3.1 vCPU-minutes.", "A calculation may also rest on runs that weren't added for it."]}}